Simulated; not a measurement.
{"formula": "C5H8N4O4", "space_group": "Cc", "property": "orbital make-up of the electronic states", "method": {"name": "r²SCAN+rVV10, with Löwdin's projections of the states", "program": "our DFT code", "known_error": "In our tests on 61 crystals, our DFT code and VASP agreed within 0.05 eV on a centre and 1 point on a share nine times in ten, but another choice of orbitals often changes a share by 10 to 60% of itself, and typically moves a centre by 0.1 eV, or by 0.3 for an early metal's d and 0.7 for a metal's p."}, "notes": ["Our DFT code projects the states on free atoms' orbitals, made orthogonal by Löwdin's method, and our own script averages over energy, so counts and shares are approximate.", "A shell's centre is the mean energy of the middle 80% of its filled states, over all its element's atoms, and its marks are the means around their 10% and 90% points. Its count includes its share of the bonds, so a formally empty shell has one too.", "Energies are from the valence-band top, and states are counted down to −12 eV. A shell may have gaps between its marks, so its centre is a mean and needn't be a level. Weight in a distant band can pull a mark far out, and the centre too.", "The shares of the highest filled and the lowest empty state are means over any states that are degenerate with them. Those within 0.3 eV can differ, since a flatter band nearby can outweigh that state.", "The rest of the states lies in shells that aren't named, such as most elements' outer s, or in no orbital, as between the atoms.", "The remaining notes are on the crystal's structure and ground state.", "In a crystal of molecules, the gap in r²SCAN+rVV10 was typically 35 to 45% narrower than by G₀W₀ in our tests."], "caution": "Some of these results are doubtful; see the notes after them.", "structure": {"cell": {"a": 15.895, "b": 4.926, "c": 10.154, "beta": 109.42}, "sites": [["C", "4a", 0, 0.0168, 0], ["C", "4a", 0.1178, 0.3741, 0.8706], ["C", "4a", 0.2425, 0.4552, 0.0829], ["C", "4a", 0.2447, 0.0695, 0.9168], ["C", "4a", 0.2864, 0.2024, 0.0562], ["H", "4a", 0.126, 0.3197, 0.5138], ["H", "4a", 0.1319, 0.0791, 0.7387], ["H", "4a", 0.2841, 0.0544, 0.1362], ["H", "4a", 0.357, 0.2422, 0.0739], ["H", "4a", 0.3882, 0.4275, 0.8295], ["H", "4a", 0.3988, 0.2126, 0.4855], ["H", "4a", 0.4799, 0.2182, 0.8559], ["H", "4a", 0.4997, 0.1529, 0.6194], ["O", "4a", 0.0441, 0.4436, 0.7919], ["O", "4a", 0.0812, 0.0415, 0.5615], ["O", "4a", 0.2774, 0.3941, 0.6816], ["O", "4a", 0.2808, 0.116, 0.3757], ["N", "4a", 0.1591, 0.4894, 0.4925], ["N", "4a", 0.162, 0.1591, 0.838], ["N", "4a", 0.4494, 0.3667, 0.8925], ["N", "4a", 0.4615, 0.2737, 0.5422]], "relaxed_in": "r²SCAN+rVV10", "starting_structure": "a measured one from the Crystallography Open Database"}, "values": {"filled_shells": {"C 2p": {"electrons_per_atom": 2.1, "centre_eV": -6.07, "lower_mark_eV": -9.8, "upper_mark_eV": -3.5}, "H 1s": {"electrons_per_atom": 0.5, "centre_eV": -6.88, "lower_mark_eV": -9.7, "upper_mark_eV": -3.9}, "O 2p": {"electrons_per_atom": 4.7, "centre_eV": -3.06, "lower_mark_eV": -6.7, "upper_mark_eV": -0.6}, "N 2p": {"electrons_per_atom": 4.1, "centre_eV": -5.3, "lower_mark_eV": -10.4, "upper_mark_eV": -0.5}}, "shares_within_0.3_eV_of_the_valence_band_top_percent": {"N 2p": 88, "O 2p": 10, "C 2p": 1, "the rest": 1}, "shares_within_0.3_eV_of_the_conduction_band_bottom_percent": {"C 2p": 55, "O 2p": 31, "H 1s": 9, "N 2p": 1, "the rest": 4}, "shares_of_the_highest_filled_state_percent": {"N 2p": 97, "O 2p": 2, "the rest": 1}, "shares_of_the_lowest_empty_state_percent": {"C 2p": 54, "O 2p": 31, "H 1s": 11, "the rest": 4}}, "ground_state": {"method": "r²SCAN+rVV10", "program": "our DFT code", "energy_above_hull_meV_per_atom": 61, "magnetic_order": "none"}, "notes_on_the_results": {"notes": ["What a shell has below the lowest energy that is counted, as in the 2s bands of N, O and F, is left out, so its count can be short. That limit may run through a band here, so the marks and centres of N 2p may depend on it.", "The remaining notes are on the crystal's structure and ground state.", "Its volume ends 7% smaller than in the measured structure from which it began. The calculation leaves out thermal and zero-point expansion."]}, "run_times": {"this_property": ["Our DFT code, r²SCAN+rVV10 single point with density of states (42 atoms, 108 k-points, 864-point k-mesh for the density of states): 2.4 min on 16 vCPUs (AMD EPYC)."]}}